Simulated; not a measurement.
{"property": "migration barrier, by several methods", "host": "YOF", "host_structure": "rhombohedral", "defect": "interstitial Na", "charge": 1, "unpaired_electrons": 0, "definition": "The highest point of the lowest path that was found on which the guest can travel without end in at least one direction, counted from the defect's lowest form (a form is a relaxed local minimum), at a fixed charge and spin. As for diffusion in equilibrium, the path needn't pass through that form, though a guest that starts there has to get out of it first. The guest may take a host atom's site while that atom stays beside it (within 3.3 Å for the lowest form, unless the path has a lower one, and about 4.7 Å on the way, or 0.3 Å more in the larger cell). It leaves out the energy to form the defect, and any trapping at others. That path is r²SCAN's, for travel within the (0 0 1) plane. Only this charge was tried. It needn't be the stable one at a given Fermi level.", "in_every_method": "The structures are r²SCAN's, in fixed supercells on the host's r²SCAN lattice, and the other methods' values are at those. A method shares the doubts of those that it builds on. There is no zero-point, thermal or spin–orbit term, and the two functionals have no added dispersion term. The values are for supercells with no spin polarisation, and a state with opposite moments on two parts of the defect can be lower. A charged cell has a uniform background, and no correction, which would nearly cancel in a barrier.", "check_against_measurements": "The only measured barriers of interstitials in oxides were of H, Li and He in TiO₂, SnO₂ and In₂O₃. The methods agreed far better with each other than with those. The search can miss a lower form or path, which no later method would mend, and a measured barrier can include trapping or be along a harder direction.", "methods": [{"method": "r²SCAN", "program": "dft", "how": "Plane-wave PAW DFT, on the host's r²SCAN lattice, with the supercell fixed and all atoms free. Forms were relaxed from many starts and joined by climbing-image elastic bands, in r²SCAN at 420 eV, in 96 sites with one mean-value k-point. The search then went on from its low forms and hops in 288 sites with the Γ point. In all it took 47 relaxations and 17 bands in r²SCAN. r²SCAN's barrier is from single points on the deciding structures, at 520 eV with one mean-value k-point. Those runs were made earlier, and aren't among the times below.", "known_error": "It missed 5 measured barriers in oxides by 0.42 eV on average (at worst 1.16 too low).", "barrier_eV": 3.35}, {"method": "HSE06", "program": "dft", "how": "r²SCAN's value, plus the change from r²SCAN to HSE06 in self-consistent single points, in 96 sites at 520 eV with one mean-value k-point.", "known_error": "It missed 5 measured barriers in oxides by 0.44 eV on average (at worst 1.17 too low).", "barrier_eV": 3.3}, {"method": "RPA+ on r²SCAN's orbitals", "program": "dft", "how": "r²SCAN's value, plus the change from r²SCAN to exact exchange with random-phase correlation and a local short-range correction, evaluated once on r²SCAN's orbitals. That is for the whole cell of 96 sites at 500 eV, without the cores' correlation, at the one k-point (½, ½, 0).", "known_error": "It missed 5 measured barriers in oxides by 0.47 eV on average (at worst 1.16 too low). Another k-point moved its change by up to 0.24 eV in a test with a small gap, and by 0.03 or less in four others.", "barrier_eV": 3.41, "each_run_with_its_scf": ["25.2 minutes on 32 vCPUs, with 22 GiB", "24.5 minutes on 32 vCPUs, with 22 GiB"]}, {"method": "RPA+ on HSE06's orbitals", "program": "dft", "how": "HSE06's value, plus the change from HSE06 to exact exchange with random-phase correlation and a local short-range correction, evaluated once on HSE06's orbitals. That is for the whole cell of 96 sites at 500 eV, without the cores' correlation, at the one k-point (½, ½, 0).", "known_error": "It missed 5 measured barriers in oxides by 0.47 eV on average (at worst 1.16 too low). Other k-points moved its change by up to 0.05 eV in five hops in Si and Ge.", "barrier_eV": 3.4, "each_run_with_its_scf": ["31.2 minutes on 32 vCPUs, with 29 GiB", "28.9 minutes on 32 vCPUs, with 29 GiB"]}, {"method": "CCSD(T) embedded in RPA+", "program": "dft", "how": "The value in RPA+ on HSE06's orbitals, plus the change when coupled cluster with singles, doubles and perturbative triples replaces it for a region around the defect, in the same cell and at the same k-point. It keeps about 8 to 11 virtual natural orbitals for each occupied one, with an MP2 correction for more. The rest of the crystal stays in RPA+.", "known_error": "It missed 5 measured barriers in oxides by 0.46 eV on average (at worst 1.13 too low). A larger region or more virtual orbitals moved it by up to 0.03 eV in five simple closed-shell hops.", "why_null": "It wasn't run, since a region of whole shells, with all the nearest neighbours of the atoms that change, would have over about 48 occupied orbitals, the limit that was set for these machines' memory.", "barrier_eV": null}], "structures": {"about": "r²SCAN's places in the smaller cell, in Å, of the atoms near the change, at the minimum and then at the saddle, where like atoms are paired by nearness. The saddle needn't lie beside the minimum, so the arrows needn't show a single hop, and an atom's periodic image may be nearer to the guest than the place that is shown.", "unit_cell_ang": [[3.796, 0.0, 0.0], [-1.898, 3.288, 0.0], [0.0, 0.0, 18.905]], "supercell_ang": [[-7.593, -4.384, -6.302], [0.0, 8.767, -6.302], [7.593, -4.384, -6.302]], "atoms": ["Na 0.00 0.00 0.00 → -0.52 -1.89 -0.70", "F 0.00 -2.16 -0.68 → 1.09 -2.83 -0.25", "F -1.87 -1.08 0.68 → -1.81 -1.15 0.66", "O 0.00 0.00 -2.28 → -0.07 -0.25 -2.16", "O -1.90 -3.30 -2.31 → -1.72 -3.11 -2.16", "F -1.87 1.08 -0.68 → -2.01 1.05 -0.75", "F 1.87 1.08 -0.68 → 1.89 1.03 -0.76", "F 0.00 2.16 0.68 → -0.02 2.07 0.67", "F 1.87 -1.08 0.68 → 2.02 -0.96 0.82", "O 0.00 0.00 2.28 → 0.02 -0.06 2.35", "F 0.00 -4.37 0.69 → -0.06 -4.56 0.82", "Y -1.97 -1.14 -1.82 → -2.26 -0.89 -1.98", "O 1.90 -3.30 -2.31 → 1.98 -3.34 -2.45", "Y 0.00 -4.39 -1.74 → 0.12 -4.49 -1.77", "Y 1.97 -1.14 -1.82 → 2.05 -1.15 -1.77", "Y 0.00 -2.27 1.82 → 0.11 -2.26 1.96", "O 1.91 -3.29 2.31 → 1.96 -3.33 2.39", "F 1.89 -5.48 -0.68 → 1.92 -5.50 -0.69", "F 3.78 -2.18 -0.69 → 3.82 -2.21 -0.69", "Y 0.00 2.27 -1.82 → 0.00 2.13 -1.69", "Y -1.97 1.14 1.82 → -1.87 1.07 1.75", "Y 1.97 1.14 1.82 → 1.92 1.10 1.77", "F 3.79 -4.38 0.68 → 3.79 -4.38 0.70"]}, "run_times": ["r²SCAN single point, in the DFT code, 2 runs (97 atoms): 12 to 13 s each on 16 vCPUs (AMD EPYC).", "HSE06 single point, in the DFT code, 2 runs (97 atoms): 61 to 64 s each on 16 vCPUs (AMD EPYC).", "RPA+ single point on r²SCAN's orbitals, in the DFT code, 2 runs (97 atoms): 1,472 to 1,514 s each on 32 vCPUs (AMD EPYC).", "RPA+ single point on HSE06's orbitals, in the DFT code, 2 runs (97 atoms): 1,739 to 1,876 s each on 32 vCPUs (AMD EPYC)."]}